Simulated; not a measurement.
{"formula": "CaY3Mg6", "space_group": "P2_1/m", "property": "orbital make-up of the electronic states", "method": {"name": "r²SCAN, with Löwdin's projections of the states", "program": "our DFT code", "known_error": "In our tests on 61 crystals, our DFT code and VASP agreed within 0.05 eV on a centre and 1 point on a share nine times in ten, but another choice of orbitals often changes a share by 10 to 60% of itself, and typically moves a centre by 0.1 eV, or by 0.3 for an early metal's d and 0.7 for a metal's p."}, "notes": ["Our DFT code projects the states on free atoms' orbitals, made orthogonal by Löwdin's method, and our own script averages over energy, so counts and shares are approximate.", "A shell's centre is the mean energy of the middle 80% of its filled states, over all its element's atoms, and its marks are the means around their 10% and 90% points. Its count includes its share of the bonds, so a formally empty shell has one too.", "Energies are from the Fermi level, and states are counted down to −17 eV. A shell may have gaps between its marks, so its centre is a mean and needn't be a level. Weight in a distant band can pull a mark far out, and the centre too.", "Densities of states are of both spins, and are converged to about 5%, except beside narrow peaks and in dips. Those at the Fermi level are averaged over about 0.1 eV, so beside a steep edge they take in its tail.", "The rest of the states lies in shells that aren't named, such as most elements' outer s, or in no orbital, as between the atoms. Most metals' empty p shells aren't projected on, so their neighbours' counts and shares take in part of that weight.", "The empty d shell of Ca is projected on for the shares, and not for the counts.", "The d shells of Ca and Y are wide enough to take in part of the neighbours' states, so their weight in the filled states and at the Fermi level can be too high."], "caution": "The crystal's structure or ground state is in some doubt; see the notes after the results.", "structure": {"cell": {"a": 9.346, "b": 5.334, "c": 11.364, "beta": 105.72}, "sites": [["Ca", "2e", 0.0518, 0.25, 0.3941], ["Y", "2e", 0.2499, 0.25, 0.9964], ["Y", "2e", 0.4596, 0.25, 0.6053], ["Y", "2e", 0.6445, 0.25, 0.2009], ["Mg", "2e", 0.1513, 0.25, 0.701], ["Mg", "2e", 0.3421, 0.25, 0.2933], ["Mg", "2e", 0.5597, 0.25, 0.9009], ["Mg", "2e", 0.7496, 0.25, 0.504], ["Mg", "2e", 0.8542, 0.25, 0.8051], ["Mg", "2e", 0.95, 0.25, 0.0943]], "relaxed_in": "r²SCAN", "starting_structure": "a calculated one from the Alexandria database"}, "values": {"filled_shells": {"Y 4d": {"electrons_per_atom": 2.6, "centre_eV": -1.12, "lower_mark_eV": -2.8, "upper_mark_eV": -0.2}}, "states_at_the_fermi_level_per_eV_per_atom": 0.65, "mean_states_per_eV_per_atom_in_ranges_from_the_fermi_level": {"−1.5 to 0 eV": 0.69, "−0.3 to 0 eV": 0.72, "0 to 0.3 eV": 0.7, "0 to 1.5 eV": 0.65}, "shares_at_the_fermi_level_percent": {"Y 4d": 54, "Ca 3d": 11, "the rest": 35}, "states_at_the_fermi_level_per_eV_per_atom_of_its_element": {"Ca 3d": 0.71, "Y 4d": 1.17}}, "ground_state": {"method": "r²SCAN", "program": "our DFT code", "energy_above_hull_meV_per_atom": 41, "magnetic_order": "ferromagnetic", "kind_of_order_is_decided_in_this_method": false}, "notes_on_the_results": {"notes": ["Within 1.5 eV of the Fermi level the density of states, per eV and atom and averaged over about 0.1 eV, is highest (0.90) at −0.35 eV. Within 1.5 eV of the Fermi level it is lowest (0.44) at the lower end of that range.", "The remaining notes are on the crystal's structure and ground state.", "The magnetic order is undecided, since the lowest states are too close to rank with confidence. DFT often gives a metal weak moments that the real one lacks, so this one's may not be real."]}, "run_times": {"this_property": ["Our DFT code, r²SCAN single point with density of states, 2 runs (20 atoms, 112 k-points, 576-point k-mesh for the density of states, spin-polarised): 4.1 to 4.8 min each on 16 vCPUs (Intel Xeon).", "Of these, the runs added for the analysis of the shells (methods run: r²SCAN) used 77 vCPU-minutes.", "Of these, the runs added for the analysis of the Fermi level (methods run: r²SCAN) used 66 vCPU-minutes.", "A calculation may also rest on runs that weren't added for it."]}}